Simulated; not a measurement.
{"formula": "Ba8HfTi7O24", "space_group": "I4mm", "property": "Seebeck coefficient against doping and temperature", "of": {"carriers": "electrons"}, "method": {"name": "Boltzmann equation at a constant relaxation time, on HSE06's bands with spin–orbit coupling, as our own script fitted them to its levels and r²SCAN's", "program": "The DFT code and BoltzTraP2 26.3.1", "known_error": "In our only tests with gaps over 1 eV in r²SCAN, on three oxides and TiCoSb, whose gaps reach 2.2 eV, it fell short of all 14 measured coefficients, typically by a third. Our checks add no k-points between the lines that a note describes, so a value can occasionally be off by several times what they show, above all where many bands cross near an edge, as in a supercell."}, "notes": ["But for a few atoms, the crystal's cell is nearly 8 copies of a smaller one. The smaller cell's bands and phonon branches are folded into this one's zone, so a gap may be direct, or a state or mode lie at Γ, only by that folding.", "Each mass is that of one parabolic band with as many electrons and the same conductivity or Seebeck coefficient.", "While one sign of carrier conducts, the coefficient depends on how the relaxation time changes with energy, and not on its length. The second set of values has scattering in proportion to the density of states, which in doped crystals missed measurements by more, nearly always falling short, and sometimes had the wrong sign.", "The highest power factor is sought among the dopings of 10¹⁷ to 10²¹ per cm³ that give the coefficient the carriers' own sign, and leave the Fermi level within 0.5 eV of the gap.", "Doping only moves the Fermi level in the static crystal's bands, which is crude at 10²¹ per cm³. Phonon drag and polarons are left out, and whether the crystal can be so doped or so heated isn't calculated.", "The remaining notes are on the crystal's structure and ground state.", "The gap in r²SCAN is typically 20 to 30% too narrow, by our tests."], "caution": "Some of these results are doubtful; see the notes after them.", "values": {"net_doping_per_cm3": [1e+18, 1e+19, 1e+20, 1e+21], "seebeck_coefficient_microvolt_per_K": {"300 K": [-524, -326, -130, -18], "600 K": [-584, -386, -188, -46], "900 K": [-623, -425, -228, -78]}, "seebeck_coefficient_with_scattering_by_density_of_states_microvolt_per_K": {"300 K": [-517, -320, -126, 28], "600 K": [-576, -377, -179, 18], "900 K": [-604, -406, -206, -2]}, "seebeck_coefficient_by_axis_microvolt_per_K": {"a": {"300 K": [-524, -326, -131, -17], "600 K": [-584, -386, -188, -41], "900 K": [-622, -424, -226, -70]}, "c": {"300 K": [null, null, null, null], "600 K": [null, null, null, -344], "900 K": [null, null, null, -312]}}, "conductivity_over_relaxation_time_1e18_per_ohm_m_s": {"300 K": [0.04, 0.4, 4.0, 30], "600 K": [0.039, 0.39, 3.8, 29], "900 K": [0.037, 0.36, 3.6, 27]}, "conductivity_over_relaxation_time_by_axis_1e18_per_ohm_m_s": {"a": {"300 K": [0.06, 0.6, 5.9, 45], "600 K": [0.058, 0.58, 5.7, 43], "900 K": [0.055, 0.55, 5.4, 39]}, "c": {"300 K": [null, null, null, null], "600 K": [null, null, null, 1.5], "900 K": [null, null, null, 2.6]}}, "fermi_level_above_the_conduction_band_bottom_eV": {"300 K": [-0.1, -0.04, 0.04, 0.37], "600 K": [-0.24, -0.12, 0.02, 0.34], "900 K": [-0.4, -0.22, -0.03, 0.31]}, "conductivity_mass_in_electron_masses": {"300 K": [0.7, 0.7, 0.71, 0.93], "600 K": [0.73, 0.73, 0.74, 0.97], "900 K": [0.77, 0.77, 0.79, 1.0]}, "seebeck_mass_in_electron_masses": {"300 K": [1.3, 1.2, 1.1, 0.61], "600 K": [1.0, 1.0, 0.94, 0.77], "900 K": [0.91, 0.91, 0.88, 0.9]}, "highest_power_factor_over_relaxation_time_1e10_W_per_m_K2_s": {"300 K": 7.1, "600 K": 14, "900 K": 20}, "doping_at_that_power_factor_per_cm3": {"300 K": 6e+19, "600 K": 1e+20, "900 K": 2e+20}, "seebeck_coefficient_at_that_power_factor_microvolt_per_K": {"300 K": -168, "600 K": -169, "900 K": -168}, "gap_of_these_bands_eV": 3.34}, "structure": {"cell": {"a": 8.004, "c": 16.408}, "sites": [["Ba", "8c", 0.2456, 0.2456, 0], ["Ba", "8c", 0.2483, 0.2483, 0.2525], ["Hf", "2a", 0, 0, 0.6262], ["Ti", "2a", 0, 0, 0.1311], ["Ti", "2a", 0, 0, 0.3797], ["Ti", "2a", 0, 0, 0.877], ["Ti", "4b", 0, 0.5, 0.1319], ["Ti", "4b", 0, 0.5, 0.3809], ["O", "2a", 0, 0, 0.2435], ["O", "2a", 0, 0, 0.4927], ["O", "2a", 0, 0, 0.7496], ["O", "2a", 0, 0, 0.9913], ["O", "4b", 0, 0.5, 0.2432], ["O", "4b", 0, 0.5, 0.4914], ["O", "8d", 0.2488, 0, 0.3715], ["O", "8d", 0.2488, 0, 0.1221], ["O", "8d", 0.2513, 0, 0.8718], ["O", "8d", 0.2582, 0, 0.6202]], "relaxed_in": "r²SCAN", "starting_structure": "an ordered model of a disordered alloy, made by putting other elements into a structure from the Materials Project or the Crystallography Open Database and relaxing it with the learned potential PET-OMat"}, "ground_state": {"method": "r²SCAN", "program": "dft", "energy_above_hull_meV_per_atom": 6, "magnetic_order": "none"}, "notes_on_the_results": {"notes": ["The bands are r²SCAN's, corrected by a fit to HSE06's own levels at 33 k-points. Near the edges the fit misses a point that is left out of it by about 2 meV, on average.", "The bands have a gap of 3.34 eV, against a gap of 2.25 eV in r²SCAN with spin–orbit coupling.", "Within 0.3 eV of their bottom, the conduction bands have minima at Γ (one valley).", "The sums count the calculated bands' states within 1.2 eV of the band edges, with BoltzTraP2's limit on the Fermi function's argument (fd._FD_XMAX) set to 60. For the second set, our script finds the mean squared velocity at each energy in bins of 0.005 meV, on up to eight randomly shifted k-meshes.", "BoltzTraP2 interpolated the bands from 136 k-points that symmetry leaves distinct, and misses further points near the edges by about 1 meV. The crystal's lattice planes lie up to 8.2 Å apart, so each k-point near a band edge was put on a line of 12 across the zone, at right angles to those planes. As a check, the sums were repeated with lines of half as many, and with a Fourier series that is smoother from one line to the next, each time with other random shifts. That changes the given tables of Seebeck coefficients and conductivities by 5% or less, with a coefficient's size taken as at least 86 μV/K and at most 500. The values along an axis are null wherever it conducts under 2% as well as the best, since the fit's errors of a few meV can exceed the bands' own dispersion along it.", "The values without an axis are for grains of all orientations side by side. It can conduct under 5% as well along c as it does at best, so the coefficient there is of little use."]}, "run_times": {"this_property": ["r²SCAN+SOC single point with band energies, 8 runs (40 atoms, 16 k-points): from 34 s (bands at 3 k-points) to 2.8 min (bands at 26 k-points) on 16 vCPUs, summing to 12 min.", "Gaussian-process model of a hybrid's correction to the bands, 3 runs: 1 to 2 s each on 4 vCPUs (AMD EPYC), summing to 5 s.", "HSE06+SOC single point with band energies, 5 runs (40 atoms, 9 k-points, bands at 6 k-points, light settings): 6.2 to 8.0 min each on 32 vCPUs (AMD EPYC), summing to 34 min.", "BoltzTraP2, band interpolation and Boltzmann transport, 3 runs (40 atoms, 60 bands): from 44 s to 48 s (both of those: 136 irreducible k-points) on 4 vCPUs (Intel Xeon), summing to 2.3 min.", "BoltzTraP2, band interpolation and search for valleys (40 atoms, 60 bands, 89 irreducible k-points): 3 s on 4 vCPUs (Intel Xeon).", "Together these used 22 vCPU-hours."]}}